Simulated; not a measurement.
{"formula": "Na2CuH3", "space_group": "Cmce", "property": "point defect", "of": {"defect": "H vacancy", "site": ["H", "8f", 0, 0.1553, 0.9456]}, "method": {"name": "HSE06 supercell at one k-point, with the atoms held where r²SCAN left them after a search in PBEsol, and corrected for its size", "program": "VASP 6.6.1, with our DFT code for the band gap and the permittivities, and pydefect 0.10.1 for the correction", "known_error": "Seven anion vacancies' levels were 0.5 eV from measured ones on average."}, "notes": ["The remaining notes are on the crystal's structure and ground state.", "The gap in r²SCAN is typically 20 to 30% too narrow, by our tests."], "caution": "Some of these results are doubtful; see the notes after them.", "structure": {"cell": {"a": 5.058, "b": 9.865, "c": 11.423}, "sites": [["Na", "8f", 0, 0.0472, 0.1527], ["Na", "8f", 0, 0.1508, 0.5708], ["Cu", "8f", 0, 0.2462, 0.3298], ["H", "8e", 0.25, 0.303, 0.25], ["H", "8f", 0, 0.0868, 0.366], ["H", "8f", 0, 0.1553, 0.9456]], "relaxed_in": "r²SCAN", "starting_structure": "a guess, made by putting other elements into another crystal's structure, and relaxing or resizing it with learned potentials"}, "values": {"host_band_gap_eV": 3.65, "stable_charges": [1, 0, -1], "further_charges_may_be_stable": true, "transition_levels": [{"charges": "+1/0", "above_valence_band_eV": 1.74, "below_conduction_band_eV": 1.91}, {"charges": "0/-1", "above_valence_band_eV": 2.55, "below_conduction_band_eV": 1.09}]}, "ground_state": {"method": "r²SCAN", "program": "our DFT code", "energy_above_hull_meV_per_atom": 0, "magnetic_order": "none"}, "notes_on_the_results": {"notes": ["Charges from +1 to −1 were calculated, in a supercell of 96 atoms whose images lie 10.1 Å apart. There, at one mean-value k-point, away from Γ, VASP relaxed seven defect structures with PBEsol, and then, with r²SCAN, the best at each charge that the defect held. A relaxation stops, often at its first step in the second functional, once it is predicted to gain under 4 meV more in the first or 8 meV in the second, and that gain is counted. One that runs out of steps may have up to 50 meV left. The size correction (after Kumagai and Oba) uses a static permittivity of 9.9 to 12.4 by axis. Of three sites it is on the one that is lowest at a charge of +1, by 0.06 and 0.15 eV in PBEsol. Its other charges were started only there, and on another site its levels may differ.", "VASP then ran HSE06 on three of the defect's structures and on the perfect cell, with the atoms held. Those are the states that were stable in r²SCAN or might become so, and the hybrid hasn't tested any other charge. The valence-band top is the perfect cell's highest level, moved by r²SCAN's step from its k-point to the true top, and the gap of 3.6 eV is HSE06's by our DFT code.", "As the Fermi level rises through the gap, the defect's charge seems to go from +1 to 0, then −1. (+1/0) lies 1.74 eV above the valence-band top and 1.91 eV below the conduction-band bottom. (0/−1) lies 2.55 eV above the valence-band top and 1.09 eV below the conduction-band bottom.", "Counting from the valence-band top, the study from r²SCAN's energies, in the same gap, has (+1/0) at 1.75 eV; (0/−1) at 2.58 eV.", "At a charge of +1, its nearest Cu (at first 1.64 Å away) moves about 0.35 Å outwards. At a charge of 0, with one unpaired electron, its nearest Cu (at first 1.64 Å away) moves about 0.2 Å outwards. At a charge of −1, its nearest Cu (at first 1.64 Å away) moves about 0.05 Å inwards.", "The study in r²SCAN has these doubts, which the hybrid hasn't tested. A separate search, for the crystal's doping limits, found this defect lower, with a formation energy at the valence-band top of 3.37 eV at a charge of −1, though perhaps on another site. So a stable charge or a level may be missing or wrong here.", "HSE06 often makes so wide a gap too narrow, by a few tenths of an eV or, in the widest, by over 2 eV, so levels may lie further from one edge or both than is given, and one just inside the true gap may be missed.", "The remaining notes are on the crystal's structure and ground state.", "Learned potentials relaxed some other structures of this formula and put them higher, and DFT didn't calculate them, so one may still be lower."]}, "run_times": {"this_property": ["Our DFT code, r²SCAN single point (24 atoms, 30 k-points): 9 s on 4 vCPUs (Intel Xeon).", "Our DFT code, HSE06 single point with band energies (24 atoms, 30 k-points, bands at 2 k-points): 54 s on 16 vCPUs (AMD EPYC).", "Our DFT code, r²SCAN single point with band energies (24 atoms, 108 k-points, bands at 4 k-points): 18 s on 4 vCPUs (Intel Xeon).", "Our DFT code, r²SCAN DFPT Γ-point phonons, permittivity and Born charges with their ground state (24 atoms, 81 k-points, further k-points of its own for the field's response): 84 s on 16 vCPUs (Intel Xeon).", "pydefect, finite-size charge corrections, 8 runs: 1 to 5 s each on 4 vCPUs, summing to 22 s.", "Its runs, timed or not, include those on the perfect crystal, and the semilocal search for the defect's structures."]}}